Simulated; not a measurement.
{"formula": "Li2IrO3", "space_group": "C2/m", "property": "the elastic constants, and the bulk, shear and Young's moduli", "method": {"name": "small strains, starting from the crystal as relaxed in LAK", "program": "VASP 6.6.1", "run_in": "LAK", "as_run": ["VASP strained the relaxed crystal, in LAK."], "in_general": "The cell is strained slightly along each independent direction, its atoms are relaxed, and the elastic constants are read from the stresses, in the ground state's own method and magnetic order. The moduli are Hill's means for a dense polycrystal at 0 K. They say how a perfect crystal gives at first, and nothing of when it yields or breaks. Our DFT code, VASP or ABINIT gives the forces and stresses, and our own scripts fit the constants to them. Outside our DFT code they also relax the atoms, and they correct VASP's stress for its cutoff."}, "notes": ["VASP strained the relaxed crystal, in LAK."], "structure": {"cell": {"a": 5.101, "b": 8.991, "c": 5.13, "beta": 108.8}, "sites": [["Li", "2a", 0, 0, 0], ["Li", "2d", 0, 0.5, 0.5], ["Li", "4g", 0, 0.3442, 0], ["Ir", "4h", 0, 0.1698, 0.5], ["O", "4i", 0.232, 0, 0.7317], ["O", "8j", 0.2516, 0.1704, 0.2627]], "relaxed_in": "LAK", "starting_structure": "a calculated one from the Open Quantum Materials Database"}, "values": {"bulk_modulus_in_GPa": null, "shear_modulus_in_GPa": null, "Young's_modulus_in_GPa": null}, "notes_on_the_results": {"notes": ["Stiffness: no result. A strained cell's calculation didn't finish."]}, "run_times": {"this_calculation": ["The learned potential PET-OMat, finite-difference Hessian to precondition DFT's relaxation, 8 runs (24 atoms): 10 to 17 s each on 4 vCPUs, summing to 2.0 min.", "VASP, LAK relaxation in a fixed cell for the elastic constants, 4 runs (24 atoms, 726 k-points, spin-polarised): from 5.2 h (9 steps) to 9.4 h (11 steps) on 32 vCPUs (AMD EPYC), summing to 30 h.", "VASP, LAK relaxation in a fixed cell for the elastic constants, unfinished (24 atoms, 726 k-points, spin-polarised): 10 h on 32 vCPUs (AMD EPYC).", "Together these used 1286 vCPU-hours."]}}